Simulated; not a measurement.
{"formula": "LuRuGe", "space_group": "Pnma", "property": "Mössbauer parameters", "of": {"nucleus": "99Ru"}, "method": {"name": "r²SCAN", "program": "dft", "known_error": "In our tests its isomer shifts missed 11 measured ones by 0.06 mm/s on average, of a range of 1.9."}, "notes": ["The parameters are for atoms at rest. Velocities are for the γ ray of 89.4 keV. The coupling is eQVzz, for the excited level's tabulated quadrupole moment Q of +231 mb (Stone, IAEA, INDC(NDS)-0833, 2021).", "The isomer shift is against Ru metal, from the density at the nucleus by a straight line that is fitted to the measured shifts of 11 sites. Four of those are complex ions, which we calculated in salts of our own choice. We haven't compared this nucleus's calculated couplings with measured ones.", "Spin–orbit coupling is left out, which can move the gradients at and beside Lu. In our tests it moved some heavy elements' by next to nothing, and Bi's in Bi₂Se₃ by over half.", "The remaining notes are on the crystal's structure and ground state.", "A real form can lie above another if it is made at high pressure or temperature. DFT can also misrank two forms, as r²SCAN puts rutile above anatase, and hcp Co above bcc."], "structure": {"cell": {"a": 6.881, "b": 4.314, "c": 7.196}, "sites": [["Lu", "4c", 0.0082, 0.25, 0.1917], ["Ru", "4c", 0.3436, 0.25, 0.9389], ["Ge", "4c", 0.206, 0.25, 0.6087]], "relaxed_in": "r²SCAN", "starting_structure": "a measured one from the Crystallography Open Database"}, "values": {"sites": {"Ru": {"isomer_shift_mm_per_s": -0.34, "quadrupole_coupling_mm_per_s": 0.32, "Vzz_1e21_V_per_m2": 4.14, "asymmetry": 0.52, "Vzz_axis": "at 71° to its shortest bond (to Ge)"}}}, "ground_state": {"method": "r²SCAN", "program": "dft", "energy_above_hull_meV_per_atom": 33, "magnetic_order": "none"}, "notes_on_the_results": {"notes": ["By Löwdin's projections, Ru's d orbitals hold 7.51 electrons, and dxy + dx²−y² − (dxz + dyz)/2 − dz² is +0.06, with z along the axis of Vzz. These counts move charge from anions to cations, so they compare only between sites with like neighbours, and to about 0.03 electron. A positive imbalance makes Vzz more positive, but uneven p orbitals, which aren't counted, often outweigh it.", "The remaining notes are on the crystal's structure and ground state.", "The crystal lies 33 meV per atom above another structure of this formula, one built by analogy with a form of ScRuGe, in space group P-62m."]}, "run_times": {"this_property": ["r²SCAN single point with electric field gradients (12 atoms, 924 k-points): 30 s on 16 vCPUs (AMD EPYC).", "r²SCAN single point with electric field gradients (12 atoms, 400 k-points): 60 s on 4 vCPUs (AMD EPYC).", "r²SCAN single point (12 atoms, 400 k-points): 51 s on 4 vCPUs (AMD EPYC).", "Together these used 15 vCPU-minutes."]}}